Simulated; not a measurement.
{"formula": "CaPtNpO6", "space_group": "P-31c", "property": "band gap", "method": {"name": "HSE06, without phonons or spin–orbit coupling", "program": "dft", "known_error": "We have no test on such magnets, and in our tests on four magnetic dioxides of actinides HSE06 missed the measured gap by 0.3 eV on average."}, "notes": ["The least direct gap is taken within one spin.", "Spin–orbit coupling, which is left out, splits a partly filled f shell, and may change this gap markedly.", "The remaining notes are on the crystal's structure and ground state.", "A partly filled 5f shell has several states in r²SCAN, and a calculation can end in one that is up to 0.1 eV per atom above the lowest, with another gap and another ranking of the magnetic orders.", "The ground state's moments on neptunium are the spins alone, without the orbital moments that spin–orbit coupling brings. The real moments on neptunium, and their order, may be quite different, or they may vanish.", "r²SCAN puts the filled 5f levels of neptunium too high and the empty ones too low, so the real gap may be much wider than r²SCAN's, as it was by 1.5 to 2 eV in our tests of three dioxides.", "r²SCAN can choose the wrong magnetic order, or give one to a crystal that really has none."], "caution": "The crystal's structure or ground state is in some doubt; see the notes after the results.", "structure": {"cell": {"a": 5.283, "c": 10.284}, "sites": [["Ca", "2b", 0, 0, 0], ["Pt", "2c", "1/3", "2/3", 0.25], ["Np", "2d", "2/3", "1/3", 0.25], ["O", "12i", 0.0089, 0.3569, 0.1408]], "relaxed_in": "r²SCAN", "starting_structure": "a calculated one from the Alexandria database"}, "values": {"band_gap_eV": 2.99, "gap_type": "indirect", "valence_top_at": "Γ", "conduction_bottom_at": "M", "least_direct_gap_eV": 3.07, "least_direct_gap_at": "Γ", "band_gap_with_spin_orbit_eV": null}, "ground_state": {"method": "r²SCAN", "program": "dft", "energy_above_hull_meV_per_atom": 33, "band_gap_eV": 1.78, "band_gap_with_spin_orbit_eV": 1.67, "magnetic_order": "ferromagnetic", "kind_of_order_is_decided_in_this_method": false}, "notes_on_the_results": {"notes": ["Both edges belong to the majority spin.", "HSE06 with spin–orbit coupling isn't set up here for magnets. The change that the coupling makes in r²SCAN would leave a gap of 2.88 eV, but what it does to this partly filled shell there needn't hold in HSE06.", "The remaining notes are on the crystal's structure and ground state.", "The magnetic order is undecided, since the lowest states are too close to rank with confidence."]}, "run_times": {"this_property": ["HSE06 single point with band energies, 2 runs (18 atoms, 32 k-points, bands at 1 k-point, spin-polarised): 1.7 to 2.9 min each on 16 vCPUs (Intel Xeon).", "PBEsol+U single point, 2 runs (18 atoms, 12 k-points, spin-polarised): 11 to 17 s each on 4 vCPUs (Intel Xeon).", "PBEsol+U search for the lowest filling of the orbitals (18 atoms, 12 k-points, spin-polarised, light settings): 26 s on 4 vCPUs (Intel Xeon).", "Together these used 77 vCPU-minutes."]}}